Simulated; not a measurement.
{"formula": "TlHgCl3", "space_group": "Pnma", "property": "relaxed structure and ground state", "method": {"name": "r²SCAN+D4", "program": "dft", "in_general": "The crystal is relaxed with density functional theory in a plane-wave PAW code, using r²SCAN+D4, with spin. That is r²SCAN, a meta-GGA functional, with the D4 correction for dispersion forces. DFT starts from a learned potential's guess (PET-MAD or PET-OMat) where that lies near the starting structure, and from the starting structure too where the guess goes far. A few collinear magnetic orders are tried wherever a moment survives, and the relaxation keeps the starting symmetry unless such an order lowers it. All this is at 0 K, for perfectly ordered crystals, without zero-point energy, spin–orbit coupling or a Hubbard U. D4 adds an attraction between pairs of atoms, whose strength goes by their elements, their numbers of neighbours and their estimated charges, and a term for triples. For many elements the pairs' strength can change abruptly with the number of neighbours, which put steps of up to 40 meV per atom in the energies of their measured crystals as we scaled the cells. Such steps turned up with Be, Na, Mg, K, Ca, Cr, Mn, Fe, Co, Ni, Rb, Sr, Tc, Ru, Pd, In, Sn, Cs, Ba, Eu, Re, Os, Tl and Pb, though seldom with some of them. Smaller ones, of up to about 7 meV per atom, also turned up with some of the other elements, most often Mo and W.", "caveats": ["Spin–orbit coupling, which is left out, may narrow this gap. In our tests on 202 insulators with thallium, pooled over methods from PBE and r²SCAN to hybrids and G₀W₀, it took 0.15 eV off the gap in the median, and up to 1.0."]}, "notes": ["The dispersion term of r²SCAN+D4 can change abruptly with an atom's number of neighbours. As we scaled measured crystals' cells, this put steps of up to 13 meV per atom in the energies of some with Tl. We didn't check this crystal or its elements' references for such a step. One could make its cell and energy wrong."], "values": {"volume_Å3_per_atom": 28.04, "density_g_per_cm3": 6.06, "formation_energy_eV_per_atom": -1.032, "band_gap_eV": 3.0, "least_direct_gap_eV": 3.01, "magnetic_order": "none"}, "structure": {"cell": {"a": 9.106, "b": 4.322, "c": 14.246}, "sites": [["Tl", "4c", 0.0557, 0.25, 0.1695], ["Hg", "4c", 0.3288, 0.25, 0.9513], ["Cl", "4c", 0.2277, 0.25, 0.7942], ["Cl", "4c", 0.3416, 0.25, 0.5125], ["Cl", "4c", 0.4566, 0.25, 0.1025]], "relaxed_in": "r²SCAN+D4", "starting_structure": "a calculated one from the Materials Project", "before_relaxation": {"space_group": "Pnma", "cell": {"a": 9.248, "b": 4.37, "c": 14.073}, "sites": [["Tl", "4c", 0.048, 0.25, 0.1662], ["Hg", "4c", 0.3273, 0.25, 0.9534], ["Cl", "4c", 0.2277, 0.25, 0.7953], ["Cl", "4c", 0.3445, 0.25, 0.5162], ["Cl", "4c", 0.4571, 0.25, 0.1034]]}}, "notes_on_the_results": {"notes": ["Relaxed TlHgCl₃: space group Pnma, 20 atoms in the primitive cell, 28.04 Å³ per atom, 6.06 g/cm³", "Neighbours: Tl has 9 Cl at 3.24 to 3.77 Å. Hg has 6 Cl (2 at 2.42 to 2.45 and 4 at 2.80 to 3.01 Å, the nearest two 174° apart). Cl1 has 1 Hg at 2.42 Å and 4 Tl (2 at 3.40 and 2 at 3.42 Å). Cl2 has 2 Hg at 2.80 Å (101° apart) and 3 Tl (1 at 3.24 and 2 at 3.25 Å). Cl3 has 3 Hg (1 at 2.45 and 2 at 3.01 Å) and 2 Tl at 3.37 and 3.77 Å. The shortest Tl–Hg distance is 3.98 Å.", "Formation energy: −1.032 eV per atom, from hcp Tl (space group P6_3/mmc), solid Hg (space group R-3m) and Cl₂ molecules.", "Magnetism: no moments survive from a start with parallel spins.", "Band gap (r²SCAN+D4): 3.00 eV, indirect, from a point near k = (0.17, 0, 0) to the zone-boundary point k = (0, 0, 0.5). At their nearest, the two edges' k-points lie 0.25 Å⁻¹ apart. The least direct gap is 3.01 eV, at a point near k = (0, 0, 0.44). Spin–orbit coupling, which is left out, may narrow this gap. In our tests on 202 insulators with thallium, pooled over methods from PBE and r²SCAN to hybrids and G₀W₀, it took 0.15 eV off the gap in the median, and up to 1.0. Here k is in the reciprocal axes of the conventional cell."]}, "run_times": {"this_calculation": ["r²SCAN+D4 single point (20 atoms, 16 k-points, spin-polarised): 17 s on 4 vCPUs (AMD EPYC).", "r²SCAN+D4 relaxation, 2 runs (20 atoms): 8 s (72 k-points, 2 steps) and 12 s (16 k-points, 10 steps) on 16 vCPUs (AMD EPYC).", "r²SCAN+D4 single point with band energies, 2 runs (20 atoms, 16 k-points): 10 s (bands at 25 k-points) and 17 s (bands at 60 k-points) on 16 vCPUs (AMD EPYC).", "Together these used 14 vCPU-minutes."]}}